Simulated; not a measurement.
{"formula": "In2Nb3F9", "space_group": "C2/m", "property": "orbital make-up of the electronic states", "method": {"name": "r²SCAN, with Löwdin's projections of the states", "program": "our DFT code", "known_error": "In our tests on 61 crystals, our DFT code and VASP agreed within 0.05 eV on a centre and 1 point on a share nine times in ten, but another choice of orbitals often changes a share by 10 to 60% of itself, and typically moves a centre by 0.1 eV, or by 0.3 for an early metal's d and 0.7 for a metal's p."}, "notes": ["Our DFT code projects the states on free atoms' orbitals, made orthogonal by Löwdin's method, and our own script averages over energy, so counts and shares are approximate.", "A shell's centre is the mean energy of the middle 80% of its filled states, over all its element's atoms, and its marks are the means around their 10% and 90% points. Its count includes its share of the bonds, so a formally empty shell has one too.", "What a shell has below the lowest energy that is counted, as in the 2s bands of N, O and F, is left out, so its count can be short.", "Energies are from the valence-band top, and states are counted down to −12 eV, or −17 for In 5s. A shell may have gaps between its marks, so its centre is a mean and needn't be a level. Weight in a distant band can pull a mark far out, and the centre too.", "The shares of the highest filled and the lowest empty state are means over any states that are degenerate with them. Those within 0.3 eV can differ, since a flatter band nearby can outweigh that state.", "The rest of the states lies in shells that aren't named, such as most elements' outer s, or in no orbital, as between the atoms. Most metals' empty p shells aren't projected on, so their neighbours' counts and shares take in part of that weight.", "These states are calculated without spin–orbit coupling, which would split In 5p.", "The remaining notes are on the crystal's structure and ground state.", "The gap of a halide in r²SCAN is typically 25 to 35% too narrow, by our tests."], "caution": "The crystal's structure or ground state is in some doubt; see the notes after the results.", "values": {"filled_shells": {"In 5s": {"electrons_per_atom": 1.7, "centre_eV": -3.18, "lower_mark_eV": -7.2, "upper_mark_eV": -1.5}, "In 5p": {"electrons_per_atom": 0.5, "centre_eV": -4.81, "lower_mark_eV": -7.7, "upper_mark_eV": -1.8}, "Nb 4d": {"electrons_per_atom": 3.2, "centre_eV": -3.41, "lower_mark_eV": -8.0, "upper_mark_eV": -0.8}, "F 2p": {"electrons_per_atom": 5.5, "centre_eV": -6.69, "lower_mark_eV": -8.0, "upper_mark_eV": -5.3}}, "shares_within_0.3_eV_of_the_valence_band_top_percent": {"Nb 4d": 67, "F 2p": 27, "In 5p": 1, "the rest": 5}, "shares_within_0.3_eV_of_the_conduction_band_bottom_percent": {"Nb 4d": 85, "F 2p": 10, "In 5p": 3, "the rest": 2}, "shares_of_the_highest_filled_state_percent": {"Nb 4d": 67, "F 2p": 27, "the rest": 5}, "shares_of_the_lowest_empty_state_percent": {"In 5p": 43, "Nb 4d": 43, "F 2p": 5, "In 5s": 2, "the rest": 7}}, "structure": {"cell": {"a": 10.106, "b": 13.072, "c": 7.924, "beta": 110.01}, "sites": [["In", "8j", 0.1104, 0.1439, 0.3646], ["Nb", "4i", 0.3906, 0, 0.1615], ["Nb", "8j", 0.1221, 0.3956, 0.1452], ["F", "4g", 0, 0.2743, 0], ["F", "4i", 0.2661, 0, 0.3287], ["F", "4i", 0.2342, 0, 0.6859], ["F", "8j", -0.0118, 0.3856, 0.6751], ["F", "8j", 0.2514, 0.1127, 1.015], ["F", "8j", 0.2494, 0.2845, 0.3301]], "relaxed_in": "r²SCAN", "starting_structure": "a calculated one from the Alexandria database"}, "ground_state": {"method": "r²SCAN", "program": "our DFT code", "energy_above_hull_meV_per_atom": 53, "magnetic_order": "none"}, "notes_on_the_results": {"notes": ["The remaining notes are on the crystal's structure and ground state.", "The crystal's relaxation moved far from the starting structure."]}, "run_times": {"this_property": ["Our DFT code, r²SCAN single point with density of states (28 atoms, 4×4×4 k-mesh, 8×8×8 k-mesh for the density of states): 95 s on 16 vCPUs (AMD EPYC)."]}}